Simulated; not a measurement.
{"what": "The passage of one Co atom through monolayer 1H-MoTe₂ with no defect.", "series": ["Metals through monolayer 1H-MoTe₂ with no defect (the metal changes)", "Co through openings in monolayer 1H-MoTe₂ (the opening changes)", "Co through sheets with no defect (the sheet changes)"], "method": "Plane-wave PAW DFT in our DFT code, with a smooth cutoff about 510 eV, Gaussian smearing of 0.01 eV, a dipole correction and a search for lower electronic states at each minimum and top. Structures, and every value that names no other method, are from r²SCAN+rVV10 on Γ alone, at its own lattice constant. The values of HSE06+rVV10, rev-vdW-DF2, RPBE are single points at those structures, and not their own minima or saddles. HSE06's rVV10 has our DFT code's own fitted damping. RPBE has no dispersion. Each value under energies includes the change that r²SCAN+rVV10 gave on a Γ-centred 3×3 k-mesh. The periodic cell is neutral, with one guest, and the sheet free-standing, with no substrate, metal film or field. Energies are static, with no zero-point or thermal terms, and with collinear spin and no spin–orbit coupling.", "search": "The learned potential PET-MAD-S 1.6 proposed the structures: it dropped the atom on up to ten spots of each face (or of one, where they're alike) and put it at 16 random places in the sheet, all within 2.6 Å of the cell's middle, and relaxed 8 ways through, of which 2 had their minima relaxed in DFT. The minima and tops given here were then relaxed in r²SCAN+rVV10, with every atom free and the cell fixed, the tops by a climbing elastic band. The atom was also dropped on any of the usual sites that those lacked in r²SCAN+rVV10 itself. The path is the lowest over all those hops, which may be joined through copies by symmetry. Hops that looked far lower than the highest weren't climbed. No path was tried on which the atom stays behind in place of one of the sheet's, so a lower route may exist. The landings and the path were chosen on the coarser k-mesh. In choosing the deepest minimum, one more within 0.15 eV of the lowest was also compared on the finer one.", "lab_check": "The barriers are unchecked, as we found no measured one for a metal's passage through a known opening. Against related measurements, mostly on supported sheets or bulk crystals, r²SCAN+rVV10 missed two of our marks. Taking a top under the free atom's energy plus 0.3 eV as passable, it gave 4 of 5 reported outcomes (3 of them inferred with DFT's help), but not the only one that was blocked, Au at bilayer silica. For K on graphene it gave a binding 46% (0.46 eV) stronger, and a height just over 7% lower, than those on graphite, against marks of 25% and 7%. It met our marks on 6 bond lengths in graphene's holes (1.2% off on average; 4 are EXAFS fits of N-doped carbon powders) and on adatoms' sites and magnetism (5 of 6 right, but not Co's site).", "known_errors": "The search can miss a lower path or minimum. A second one, with other random starts and twice the effort, moved 5 of 58 random cases' barriers by over 0.1 eV: one down by 0.4 eV (53%), and four up by 8 to 14%. Another learned potential led DFT to a barrier over 0.1 eV lower in 2 of 27 (by 4 to 5%), and to such a deeper minimum in 1 of 28 (by 7% of its binding). Cells about twice as large moved 10 barriers by 0.05 eV on average (1.5% of their mean, but 45% of the smallest), and their binding energies by up to 7%, though the cases that depend most on the k-mesh weren't among them. In 4 cases VASP, on the same structures, differed by up to 0.02 eV in the barrier (at most 8%) and up to 0.13 eV in the binding energy (29% of that one).", "definitions": "A minimum counts if the guest has pulled none of the sheet's atoms from its place, or else only where no other was found. A landing is the lowest such one that an atom dropped from that side relaxed into, which can lie within the sheet, or at which the proposed paths stopped at over 2.3 Å from the middle on that side, if the way from there has the same top. A barrier is the path's top over that landing, so it leaves out the energy to get away again afterwards. The binding energy is the free atom's and the empty sheet's, less that of the deepest minimum that counts, which needn't lie on the path. A height is over the sheet's middle plane, as that lies about the atom. The solid metal is hcp Co.", "empty_sheet": {"cell": "Mo21Te42", "unstrained_lattice_constant_A": 3.54, "faces_are_alike": true, "widest_straight_channel_radius_to_the_nuclei_A": 2.04, "cell_moment_muB": {"r²SCAN+rVV10": 0.0, "HSE06+rVV10": 0.0, "rev-vdW-DF2": 0.0, "RPBE": 0.0}, "highest_filled_and_lowest_empty_level_from_the_upper_vacuum_eV": {"r²SCAN+rVV10": [-5.07, -3.9], "HSE06+rVV10": [-5.31, -3.77]}}, "free_atom_moment_muB": {"r²SCAN+rVV10": 3.0, "HSE06+rVV10": 3.0, "rev-vdW-DF2": 3.0, "RPBE": 3.0}, "outcome": "A trap lies on the path, out of which the atom has to climb about 1.5 eV in r²SCAN+rVV10, more than the barrier from above.", "energies": {"barrier_from_above_eV": {"r²SCAN+rVV10": 0.91, "HSE06+rVV10": 1.29, "rev-vdW-DF2": 0.71, "RPBE": 0.79}, "binding_energy_eV": {"r²SCAN+rVV10": 3.44, "HSE06+rVV10": 2.48, "rev-vdW-DF2": 3.89, "RPBE": 2.92}, "top_over_the_free_atom_eV": {"r²SCAN+rVV10": -1.11, "HSE06+rVV10": 0.05, "rev-vdW-DF2": -1.65, "RPBE": -0.84}, "top_over_the_deepest_minimum_eV": {"r²SCAN+rVV10": 2.33, "HSE06+rVV10": 2.54, "rev-vdW-DF2": 2.24, "RPBE": 2.08}, "deepest_minimum_over_the_solid_metal_eV": {"r²SCAN+rVV10": 1.45}, "top_over_the_solid_metal_eV": {"r²SCAN+rVV10": 3.78}}, "agreement": {"barrier_from_above": "The 4 functionals span 0.58 eV (64% of r²SCAN+rVV10's value), and agree on the sign.", "binding_energy": "The 4 functionals span 1.41 eV (41% of r²SCAN+rVV10's value), and agree on the sign.", "top_over_the_free_atom": "The 4 functionals span 1.70 eV (153% of r²SCAN+rVV10's value), and differ in sign."}, "landing_from_above": {"height_A": 2.66, "nearest_neighbours_A": {"Te": [2.36, 2.39, 2.4], "Mo": [2.64]}, "guest_hirshfeld_moment_muB": 1.28, "guest_bader_charge_e": 0.12, "largest_move_of_a_sheet_atom_A": 0.21, "cell_moment_muB": {"r²SCAN+rVV10": 1.0, "HSE06+rVV10": 3.0, "rev-vdW-DF2": 1.0, "RPBE": 1.0}, "highest_filled_and_lowest_empty_level_from_the_upper_vacuum_eV": {"r²SCAN+rVV10": [-4.46, -3.8], "HSE06+rVV10": [-4.29, -3.68]}}, "deepest_minimum": {"height_A": 0.38, "nearest_neighbours_A": {"Mo": [2.34, 2.38, 2.38], "Te": [2.54, 2.54, 2.54]}, "guest_hirshfeld_moment_muB": 0.85, "guest_bader_charge_e": -0.07, "largest_move_of_a_sheet_atom_A": 0.31, "cell_moment_muB": {"r²SCAN+rVV10": 1.0, "HSE06+rVV10": 1.0, "rev-vdW-DF2": 1.0, "RPBE": 1.0}, "highest_filled_and_lowest_empty_level_from_the_upper_vacuum_eV": {"r²SCAN+rVV10": [-4.8, -4.14], "HSE06+rVV10": [-5.01, -3.93]}}, "top_of_the_path": {"height_A": 1.51, "nearest_neighbours_A": {"Mo": [2.15], "Te": [2.35, 2.46, 2.47]}, "guest_hirshfeld_moment_muB": 0.95, "guest_bader_charge_e": 0.03, "sheet_bonds_opened": ["Mo–Te from 2.72 to 4.25 Å"], "largest_move_of_a_sheet_atom_A": 0.88, "cell_moment_muB": {"r²SCAN+rVV10": 1.0, "HSE06+rVV10": 1.0, "rev-vdW-DF2": 1.0, "RPBE": 1.0}, "highest_filled_and_lowest_empty_level_from_the_upper_vacuum_eV": {"r²SCAN+rVV10": [-4.8, -4.34], "HSE06+rVV10": [-5.13, -4.22]}, "energy_of_bending_the_sheet_alone_eV": 3.16}, "path": {"about": "From above to below, in r²SCAN+rVV10, without the finer mesh. Energies count from the landing from above, and the images' include the smearing's entropy.", "steps": [{"minimum_eV": 0.0, "height_A": 2.66, "nearest_neighbours_A": {"Te": [2.36, 2.39, 2.4], "Mo": [2.64]}}, {"hop": "climbed", "top_eV": 0.86, "images_height_A": [2.66, 2.04, 1.51, 1.02, 0.75, 0.55, 0.23, -0.0], "images_eV": [0.0, 0.53, 0.86, 0.25, -0.41, -0.38, -0.42, -0.61], "images_cell_moment_muB": [1.0, 1.0, 1.0, 1.0, 1.0, 1.0, 3.0, 3.0]}, {"minimum_eV": -0.61, "height_A": -0.0, "nearest_neighbours_A": {"Mo": [2.52, 2.72, 2.86], "Te": [2.52, 2.52, 2.61, 2.61]}}, {"hop": "a copy of another by symmetry", "top_eV": 0.86, "images_height_A": [0.0, -0.23, -0.55, -0.75, -1.02, -1.51, -2.04, -2.66], "images_eV": [-0.61, -0.42, -0.38, -0.41, 0.25, 0.86, 0.53, 0.0], "images_cell_moment_muB": [3.0, 3.0, 1.0, 1.0, 1.0, 1.0, 1.0, 1.0]}, {"minimum_eV": 0.0, "height_A": -2.66, "nearest_neighbours_A": {"Te": [2.36, 2.39, 2.4], "Mo": [2.64]}}]}, "structures": {"about": "Cartesian positions in Å, from r²SCAN+rVV10, of the guest and of 24 of the sheet's atoms about its way.", "cell": [[15.928, 3.065, 0.0], [-10.619, 12.261, 0.0], [0.0, 0.0, 18.0]], "empty": ["Mo 0.00 2.04 0.00", "Te 1.77 1.02 1.80", "Te 1.77 1.02 -1.80", "Te 0.00 4.09 1.80", "Te 0.00 4.09 -1.80", "Mo 3.54 2.04 0.00", "Mo -3.54 -4.09 0.00", "Te -1.77 -5.11 1.80", "Te -1.77 -5.11 -1.80", "Mo -5.31 -1.02 0.00", "Te -3.54 -2.04 1.80", "Te -3.54 -2.04 -1.80", "Te -5.31 1.02 1.80", "Te -5.31 1.02 -1.80", "Mo 0.00 -4.09 0.00", "Mo -1.77 -1.02 0.00", "Te 0.00 -2.04 1.80", "Te 0.00 -2.04 -1.80", "Mo -3.54 2.04 0.00", "Te -1.77 1.02 1.80", "Te -1.77 1.02 -1.80", "Mo 1.77 -1.02 0.00", "Te 3.54 -2.04 1.80", "Te 3.54 -2.04 -1.80"], "landing_from_above": ["Co -1.74 -1.03 2.76", "Mo 0.03 2.06 0.01", "Te 1.78 1.03 1.82", "Te 1.76 1.02 -1.80", "Te 0.02 4.12 1.79", "Te 0.00 4.08 -1.81", "Mo 3.54 2.04 -0.01", "Mo -3.53 -4.14 0.02", "Te -1.77 -5.13 1.82", "Te -1.77 -5.10 -1.80", "Mo -5.35 -0.99 0.02", "Te -3.69 -2.12 1.87", "Te -3.50 -2.02 -1.70", "Te -5.33 1.03 1.82", "Te -5.31 1.02 -1.80", "Mo -0.01 -4.12 0.02", "Mo -1.74 -1.02 0.12", "Te 0.16 -2.14 1.90", "Te -0.02 -2.03 -1.73", "Mo -3.58 2.05 0.02", "Te -1.78 1.19 1.88", "Te -1.77 0.99 -1.71", "Mo 1.79 -1.00 0.01", "Te 3.58 -2.04 1.78", "Te 3.53 -2.04 -1.81"], "deepest_minimum": ["Co -1.77 -3.05 0.43", "Mo -0.01 2.06 -0.02", "Te 1.77 1.06 1.79", "Te 1.77 1.03 -1.82", "Te 0.01 4.10 1.77", "Te 0.01 4.10 -1.82", "Mo 3.53 2.06 -0.02", "Mo -3.81 -4.21 0.05", "Te -1.76 -5.16 1.84", "Te -1.77 -5.06 -1.64", "Mo -5.35 -0.98 0.00", "Te -3.62 -2.04 1.83", "Te -3.55 -2.06 -1.71", "Te -5.30 1.04 1.79", "Te -5.30 1.02 -1.82", "Mo 0.28 -4.20 0.05", "Mo -1.78 -0.76 -0.02", "Te 0.07 -2.03 1.83", "Te 0.00 -2.05 -1.71", "Mo -3.53 2.05 -0.02", "Te -1.77 1.13 1.86", "Te -1.77 1.12 -1.91", "Mo 1.80 -0.98 0.00", "Te 3.55 -2.06 1.78", "Te 3.53 -2.06 -1.80"], "top_of_the_path": ["Co -1.77 -0.55 1.56", "Mo 0.00 2.08 0.18", "Te 1.81 1.00 1.86", "Te 1.70 1.06 -1.70", "Te 0.06 4.23 1.84", "Te -0.02 4.04 -1.71", "Mo 3.54 2.05 0.03", "Mo -3.60 -4.07 -0.11", "Te -1.76 -5.07 1.66", "Te -1.77 -5.10 -1.87", "Mo -5.32 -1.04 0.02", "Te -3.64 -2.13 1.85", "Te -3.73 -2.10 -2.02", "Te -5.35 1.00 1.86", "Te -5.23 1.04 -1.70", "Mo 0.06 -4.08 -0.12", "Mo -1.77 -1.61 -0.31", "Te 0.10 -2.13 1.85", "Te 0.19 -2.09 -2.01", "Mo -3.54 2.07 0.19", "Te -1.77 1.65 2.41", "Te -1.77 0.87 -1.52", "Mo 1.79 -1.03 0.02", "Te 3.58 -2.06 1.78", "Te 3.57 -2.02 -1.80"]}, "run_times": ["relaxation with r²SCAN+rVV10 in our DFT code (3 atoms): 9 s on 8 vCPUs (AMD EPYC).", "starting structures, relaxed by the learned potential PET-MAD-S 1.6 (63 atoms): 33 s on 4 vCPUs (AMD EPYC).", "r²SCAN+rVV10 relaxations in our DFT code, with searches for lower electronic states, 15 runs (63 to 64 atoms): 117 to 970 s each on 16 vCPUs (AMD EPYC).", "a search for resting places and paths, by the learned potential PET-MAD-S 1.6 (64 atoms): 896 s on 8 vCPUs (AMD EPYC).", "r²SCAN+rVV10 climbing elastic band in our DFT code, with a search for lower electronic states at its top, 6 runs (64 atoms): 763 to 2,575 s each on 16 vCPUs (AMD EPYC).", "single points in our DFT code, with searches for lower electronic states, by r²SCAN+rVV10, rev-vdW-DF2, RPBE, 6 runs (1 to 64 atoms): 174 to 3,740 s each on 16 vCPUs (AMD EPYC, Intel Xeon 6975P-C).", "HSE06+rVV10 single point in our DFT code, started from r²SCAN+rVV10's, with searches for lower electronic states, 5 runs (1 to 64 atoms): 36 to 145 s each on one H200.", "single points in our DFT code, with searches for lower electronic states, by r²SCAN+rVV10 (63 atoms): 239 s on 16 vCPUs (AMD EPYC).", "r²SCAN+rVV10 relaxation of the solid metal in our DFT code (2 atoms): 12 s on 8 vCPUs (AMD EPYC)."]}